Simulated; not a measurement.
{"formula": "GdTcRhSi2", "space_group": "I-4m2", "property": "relaxed structure and formation energy", "method": {"name": "r²SCAN", "program": "dft", "known_error": "On alloys and other crystals with few anions or none in our tests, it missed measured formation enthalpies by 0.05 eV per atom and volumes by 1.5% on average. Its competing phases and elements may have used any of our builds. Put on one zero, their energies agreed within 0.13 meV per atom in nine of ten, but about one magnetic run in fifty ended in another state."}, "notes": ["A learned potential took the relaxation's first steps, and DFT finished it. No distortion of lower symmetry was looked for, except any that an order of spins or orbitals brings, so the crystal may be unstable against one.", "The hull is built from a list of measured and predicted phases of these elements, in the same method. Most of those were relaxed by a learned potential and then loosely by DFT, which in a few left the potential's cell as it was.", "In our tests the cohesive energies of 22 transition metals missed by 0.4 eV per atom on average, and a compound carries its elements' errors in proportion.", "The density takes Tc's mass number as 98.", "The states at the Fermi level are averaged over about 0.1 eV.", "Our list of phases has no other structure of this formula, so none was compared.", "Technetium has no stable isotope, so this crystal is radioactive.", "r²SCAN can choose the wrong magnetic order in a metal."], "values": {"formation_energy_eV_per_atom": -0.941, "energy_above_hull_meV_per_atom": 0, "cohesive_energy_eV_per_atom": 5.95, "band_gap_eV": 0.0, "states_at_fermi_level_per_eV_per_atom": 0.52, "unenhanced_sommerfeld_coefficient_mJ_per_K2_per_mol_of_atoms": 1.23, "density_g_per_cm3": 8.11, "volume_Å3_per_atom": 16.97, "magnetic_order": "ferromagnetic", "kind_of_order_is_decided_in_this_method": true, "net_moment_μB_per_formula_unit": 7.39, "dimensions_of_bonding": 3, "is_polar": false, "nearest_neighbours_Å": {"Rh–Si": 2.39, "Tc–Si": 2.39, "Gd–Tc": 3.2}, "neighbours": {"Gd": "4 Tc at 3.20 Å, 4 Rh at 3.20 Å and 8 Si at 3.23 Å [2 more Si at 3.55 Å]", "Tc": "4 Si at 2.39 Å, 4 Rh at 2.96 Å and 4 Gd at 3.20 Å", "Rh": "4 Si at 2.39 Å, 4 Tc at 2.96 Å and 4 Gd at 3.20 Å", "Si": "2 Tc at 2.39 Å, 2 Rh at 2.39 Å, 1 Si at 2.54 Å and 4 Gd at 3.23 Å [1 more Gd at 3.55 Å]"}, "lowest_mixture_of_other_formulas": [{"formula": "GdRh2Si2", "space_group": "I4/mmm", "share_of_atoms": 0.5, "formation_energy_eV_per_atom": -1.169, "structure_is_from": "the Materials Project"}, {"formula": "Gd2Tc3Si4", "space_group": "P2_1/c", "share_of_atoms": 0.36, "formation_energy_eV_per_atom": -0.708, "structure_is_by_analogy": true}, {"formula": "GdTc4Si2", "space_group": "P4_2/mnm", "share_of_atoms": 0.14, "formation_energy_eV_per_atom": -0.568, "structure_is_by_analogy": true}], "energy_above_that_mixture_meV_per_atom": -23}, "structure": {"cell": {"a": 4.193, "c": 9.651}, "sites": [["Gd", "2a", 0, 0, 0], ["Tc", "2c", 0, 0.5, 0.25], ["Rh", "2d", 0, 0.5, 0.75], ["Si", "4e", 0, 0, 0.3682]], "relaxed_in": "r²SCAN", "before_relaxation": {"source": "a calculated one from the Open Quantum Materials Database", "space_group": "I-4m2", "cell": {"a": 4.209, "c": 9.684}, "sites": [["Gd", "2a", 0, 0, 0], ["Tc", "2c", 0, 0.5, 0.25], ["Rh", "2d", 0, 0.5, 0.75], ["Si", "4e", 0, 0, 0.3699]]}}, "notes_on_the_results": {"notes": ["The formation energy is relative to ferromagnetic hcp Gd, hcp Tc, fcc Rh and diamond Si.", "The relaxed crystal is itself among the listed phases, one from OQMD."]}, "run_times": {"relaxation_and_ground_state": ["The learned potential PET-OMat, first guess at the structure, which DFT may not use (5 atoms): 9 s on 4 vCPUs (AMD EPYC).", "r²SCAN single point, 10 runs (spin-polarised): from 10 s (5 atoms, 128 k-points) to 46 s (5 atoms, 1,152 k-points) on 4 vCPUs (Intel Xeon), summing to 3.7 min.", "r²SCAN single point, 3 runs (spin-polarised): from 17 s (10 atoms, 256 k-points, light settings) to 78 s (20 atoms, 144 k-points, light settings) on 16 vCPUs (Intel Xeon), summing to 1.9 min.", "r²SCAN relaxation (5 atoms, 512 k-points, spin-polarised, 5 steps): 41 s on 4 vCPUs (Intel Xeon).", "r²SCAN single point with band energies (5 atoms, 1,152 k-points, bands at 284 k-points, spin-polarised): 22 s on 16 vCPUs (Intel Xeon).", "Together these used 55 vCPU-minutes."]}}